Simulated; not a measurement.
{"formula": "Ag2CuPtO4", "space_group": "P2/m", "property": "relaxed structure and formation energy", "method": {"name": "r²SCAN+U (U = 3 eV on Cu)", "program": "dft", "known_error": "On oxides, oxysalts and halides of mono- and divalent Cu in our tests, each left out of the fit of its elements' energies, it missed measured formation enthalpies by 0.02 eV per atom on average. Its competing phases and elements may have used one too. Put on one zero, their energies agreed within 0.13 meV per atom in nine of ten, but about one magnetic run in fifty ended in another state."}, "notes": ["A learned potential took the relaxation's first steps, and DFT finished it. No distortion of lower symmetry was looked for, except any that an order of spins or orbitals brings, so the crystal may be unstable against one.", "The values with spin–orbit coupling rest on a further run, with no atom moved and the spins started along c. All the others leave it out.", "The hull is built from a list of measured and predicted phases of these elements, in the same method. Most of those were relaxed by a learned potential and then loosely by DFT, which in a few left the potential's cell as it was.", "The energies of the metals with a U, and of O₂, F₂ and Cl₂, each have a shift that is fitted to measured formation enthalpies.", "A label such as Ag1 counts that element's sites, in the structure's order.", "The formation energy is relative to fcc Ag, Cu's fitted energy, fcc Pt and O₂'s fitted energy.", "Our list of phases has no other structure of this formula, so none was compared.", "Its gap is called direct or indirect in the zone of the magnetic cell, which is twice as large as the crystal's primitive cell and folds its bands.", "In our tests on ten oxides and oxychlorides of divalent Cu, the gap in r²SCAN with a U missed measured ones by 0.4 eV on average, and was from 1.0 too narrow to 0.4 too wide.", "r²SCAN+U can choose the wrong magnetic order, or give one to a crystal that really has none.", "Where Cu is beyond divalent, the gap and the moments can be false: r²SCAN with a U gave both to LaCuO₃, whose films are paramagnetic metals (Wang et al., arXiv:2504.07369, 2025)."], "caution": "Some of these results are doubtful; see the notes after them.", "values": {"formation_energy_eV_per_atom": -0.566, "energy_above_hull_meV_per_atom": 0, "band_gap_eV": 0.78, "gap_is_direct": false, "least_direct_gap_eV": 0.86, "density_g_per_cm3": 8.51, "volume_Å3_per_atom": 13.13, "magnetic_order": "antiferromagnetic", "kind_of_order_is_decided_in_this_method": true, "net_moment_μB_per_formula_unit": 0.0, "formation_energy_with_spin_orbit_eV_per_atom": -0.575, "band_gap_with_spin_orbit_eV": 0.77, "dimensions_of_bonding": 3, "is_polar": false, "nearest_neighbours_Å": {"Cu–O": 1.95, "Pt–O": 2.0, "Ag–O": 2.09}, "neighbours": {"Ag1": "2 O at 2.09 Å (180° apart), 4 Ag (2 at 3.00 and 2 at 3.18 Å) and 2 Cu at 3.14 Å", "Ag2": "6 O (2 at 2.20 and 4 at 2.88 Å, the nearest two 180° apart) and 4 Ag (2 at 3.00 and 2 at 3.18 Å)", "Cu": "4 O at 1.95 Å [CuO₄ square, angles 79 to 101°]", "Pt": "6 O (4 at 2.00 and 2 at 2.01 Å) [PtO₆ octahedron, angles 83 to 97°]", "O1": "2 Pt at 2.00 Å and 2 Ag at 2.09 and 2.20 Å", "O2": "2 Cu at 1.95 Å, 1 Pt at 2.01 Å and 2 Ag at 2.88 Å"}, "shortest_distances_of_other_pairs_Å": {"Cu–Cu": 3.0, "Pt–Pt": 3.0, "Ag–Pt": 3.48, "Cu–Pt": 3.51}, "lowest_mixture_of_other_formulas": [{"formula": "AgPtO3", "space_group": "Cmmm", "share_of_atoms": 0.357, "formation_energy_eV_per_atom": -0.552, "structure_is_from": "our own calculations"}, {"formula": "CuO", "space_group": "C2/c", "share_of_atoms": 0.25, "formation_energy_eV_per_atom": -0.813, "structure_is_from": "the Materials Project"}, {"formula": "Ag3O", "space_group": "P-31m", "share_of_atoms": 0.214, "formation_energy_eV_per_atom": -0.165, "structure_is_from": "the Materials Project"}, {"formula": "AgPt3O6", "space_group": "Cmmm", "share_of_atoms": 0.179, "formation_energy_eV_per_atom": -0.669, "structure_is_from": "Alexandria"}], "energy_above_that_mixture_meV_per_atom": -10}, "structure": {"cell": {"a": 6.351, "b": 3.001, "c": 6.287, "beta": 118.78}, "sites": [["Ag", "1a", 0, 0, 0], ["Ag", "1d", 0.5, 0, 0], ["Cu", "1c", 0, 0, 0.5], ["Pt", "1h", 0.5, 0.5, 0.5], ["O", "2m", 0.3623, 0, 0.2605], ["O", "2n", 0.2186, 0.5, 0.5628]], "relaxed_in": "r²SCAN+U (U = 3 eV on Cu)", "before_relaxation": {"source": "a calculated one, made by putting other elements into a structure from the Materials Project or the Crystallography Open Database and relaxing it with the learned potential PET-OMat", "space_group": "P2/m", "cell": {"a": 6.321, "b": 3.017, "c": 6.433, "beta": 117.76}, "sites": [["Ag", "1a", 0, 0, 0], ["Ag", "1d", 0.5, 0, 0], ["Cu", "1c", 0, 0, 0.5], ["Pt", "1h", 0.5, 0.5, 0.5], ["O", "2m", 0.3624, 0, 0.2626], ["O", "2n", 0.2186, 0.5, 0.5711]]}}, "notes_on_the_results": {"notes": ["Occupations of the d shells' natural orbitals, out of 1 for each spin, with U = 3 eV on Cu: Cu, majority 1.00 × 2, 0.99, 0.98, 0.97 and minority 1.00 × 2, 0.99, 0.97, 0.42.", "The electrons with a U may settle in several states, and this is the lowest that a search found in this cell."]}, "run_times": {"relaxation_and_ground_state": ["r²SCAN+U single point, 19 runs: from 8 s (8 atoms, 168 k-points, light settings) to 19 s (8 atoms, 300 k-points, spin-polarised, light settings) on 4 vCPUs (AMD EPYC), summing to 4.6 min.", "r²SCAN+U single point, 18 runs (spin-polarised): from 9 s (16 atoms, 84 k-points, light settings) to 27 s (32 atoms, 60 k-points, light settings) on 16 vCPUs (AMD EPYC), summing to 4.5 min.", "r²SCAN+U search for the lowest filling of the orbitals, 2 runs (spin-polarised, light settings): 12 s (8 atoms, 30 k-points) and 17 s (16 atoms, 16 k-points) on 4 vCPUs (AMD EPYC).", "r²SCAN+U relaxation, 2 runs (spin-polarised, 7 steps): 26 s (8 atoms, 384 k-points) and 32 s (16 atoms, 120 k-points) on 16 vCPUs (AMD EPYC).", "r²SCAN+U single point with band energies, 4 runs (16 atoms, spin-polarised): from 11 s (60 k-points, bands at 10 k-points) to 46 s (180 k-points, bands at 11 k-points) on 16 vCPUs, summing to 1.9 min.", "r²SCAN+U+SOC single point with band energies (16 atoms, 60 k-points, bands at 10 k-points): 97 s on 16 vCPUs (AMD EPYC).", "Together these used 2.7 vCPU-hours."]}}